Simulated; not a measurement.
{"formula": "FeRh2Pt9", "space_group": "P4/mmm", "property": "relaxed structure and formation energy", "method": {"name": "r²SCAN", "program": "dft", "known_error": "On magnetic metals in our tests, it missed measured formation enthalpies by 0.08 eV per atom and volumes by 2% on average. Its competing phases and elements may have used any of our builds. Put on one zero, their energies agreed within 0.13 meV per atom in nine of ten, but about one magnetic run in fifty ended in another state."}, "notes": ["A learned potential took the relaxation's first steps, and DFT finished it. No distortion of lower symmetry was looked for, except any that an order of spins or orbitals brings, so the crystal may be unstable against one.", "The values with spin–orbit coupling rest on a further run, with no atom moved and the spins started along c. All the others leave it out.", "The hull is built from a list of measured and predicted phases of these elements, in the same method. Most of those were relaxed by a learned potential and then loosely by DFT, which in a few left the potential's cell as it was.", "In our tests the cohesive energies of 22 transition metals missed by 0.4 eV per atom on average, and a compound carries its elements' errors in proportion.", "The states at the Fermi level are averaged over about 0.1 eV.", "A label such as Pt1 counts that element's sites, in the structure's order.", "The formation energy is relative to ferromagnetic bcc Fe, fcc Rh and fcc Pt.", "Our list of phases has no other structure of this formula, so none was compared.", "r²SCAN puts the magnetic metals Cr, Fe and Co too low in energy beside many of their compounds, so one that has been made can seem unstable, most of all where that element is among its competing phases. In our tests, the formation energies of CoSb, Co₂P, Zr₂Co, HfCo₂, FeGe, FeSi and Cr₃Si lay about 0.1 to 0.2 eV per atom above measured ones, but those of Pt's alloys with Cr or Fe (CrPt₃, FePt, FePt₃ and Fe₃Pt) lay about as far below.", "r²SCAN can give a metal moments that are too large, or that the real one lacks, and can choose the wrong order."], "caution": "Some of these results are doubtful; see the notes after them.", "structure": {"cell": {"a": 3.899, "c": 11.712}, "sites": [["Fe", "1a", 0, 0, 0], ["Rh", "2g", 0, 0, 0.3376], ["Pt", "1c", 0.5, 0.5, 0], ["Pt", "2e", 0, 0.5, 0.5], ["Pt", "2h", 0.5, 0.5, 0.3291], ["Pt", "4i", 0, 0.5, 0.1623]], "relaxed_in": "r²SCAN", "before_relaxation": {"source": "a calculated one from the Alexandria database", "space_group": "P4/mmm", "cell": {"a": 3.927, "c": 11.827}, "sites": [["Fe", "1a", 0, 0, 0], ["Rh", "2g", 0, 0, 0.3363], ["Pt", "1c", 0.5, 0.5, 0], ["Pt", "2e", 0, 0.5, 0.5], ["Pt", "2h", 0.5, 0.5, 0.329], ["Pt", "4i", 0, 0.5, 0.1621]]}}, "values": {"formation_energy_eV_per_atom": -0.113, "energy_above_hull_meV_per_atom": 20, "cohesive_energy_eV_per_atom": 5.67, "band_gap_eV": 0.0, "states_at_fermi_level_per_eV_per_atom": 1.25, "unenhanced_sommerfeld_coefficient_mJ_per_K2_per_mol_of_atoms": 2.94, "density_g_per_cm3": 18.82, "volume_Å3_per_atom": 14.83, "magnetic_order": "antiferromagnetic", "kind_of_order_is_decided_in_this_method": false, "net_moment_μB_per_formula_unit": 0.0, "formation_energy_with_spin_orbit_eV_per_atom": -0.108, "band_gap_with_spin_orbit_eV": 0.0, "states_at_fermi_level_with_spin_orbit_per_eV_per_atom": 1.23, "dimensions_of_bonding": 3, "is_polar": false, "nearest_neighbours_Å": {"Fe–Pt": 2.72, "Pt–Pt": 2.72, "Rh–Pt": 2.72}, "neighbours": {"Fe": "12 Pt (8 at 2.72 and 4 at 2.76 Å) [cuboctahedron]", "Rh": "12 Pt (4 at 2.72, 4 at 2.76 and 4 at 2.83 Å) [cuboctahedron]", "Pt1": "8 Pt at 2.72 Å and 4 Fe at 2.76 Å [cuboctahedron]", "Pt2": "4 Rh at 2.72 Å and 8 Pt (4 at 2.76 and 4 at 2.79 Å) [cuboctahedron]", "Pt3": "4 Rh at 2.76 Å and 8 Pt (4 at 2.76 and 4 at 2.79 Å) [cuboctahedron]", "Pt4": "2 Fe at 2.72 Å, 8 Pt (2 at 2.72 and 6 at 2.76 Å) and 2 Rh at 2.83 Å [cuboctahedron]"}, "shortest_distances_of_other_pairs_Å": {"Rh–Rh": 3.81, "Fe–Fe": 3.9, "Fe–Rh": 3.95}, "lowest_mixture_of_other_formulas": [{"formula": "FePt8", "space_group": "I4/mmm", "share_of_atoms": 0.75, "formation_energy_eV_per_atom": -0.168, "structure_is_from": "Alexandria"}, {"formula": "Rh3Pt", "space_group": "I4/mmm", "share_of_atoms": 0.167, "formation_energy_eV_per_atom": -0.023, "structure_is_from": "the Materials Project"}, {"formula": "RhPt", "space_group": "I4_1/amd", "share_of_atoms": 0.083, "formation_energy_eV_per_atom": -0.029, "structure_is_from": "Alexandria"}], "energy_above_that_mixture_meV_per_atom": 20}, "notes_on_the_results": {"notes": ["The magnetic order is undecided, since the lowest states are too close to rank with confidence."]}, "run_times": {"relaxation_and_ground_state": ["The learned potential PET-OMat, first guess at the structure, which DFT may not use (12 atoms): 11 s on 4 vCPUs (AMD EPYC).", "r²SCAN single point, 4 runs (12 atoms): from 14 s (50 k-points, spin-polarised) to 37 s (256 k-points, spin-polarised, light settings) on 4 vCPUs (AMD EPYC), summing to 1.7 min.", "r²SCAN single point, 9 runs (spin-polarised): from 15 s (24 atoms, 128 k-points, light settings) to 1.9 min (48 atoms, 64 k-points, light settings) on 16 vCPUs (AMD EPYC), summing to 5.6 min.", "r²SCAN relaxation, 2 runs (spin-polarised, 5 steps): 17 s (12 atoms, 200 k-points) and 51 s (24 atoms, 100 k-points) on 16 vCPUs (AMD EPYC).", "r²SCAN single point with band energies (24 atoms, 324 k-points, bands at 77 k-points, spin-polarised): 49 s on 16 vCPUs (AMD EPYC).", "r²SCAN single point with density of states (24 atoms, 98 k-points, 784-point k-mesh for the density of states, spin-polarised): 61 s on 16 vCPUs (AMD EPYC).", "r²SCAN+SOC single point with density of states (24 atoms, 98 k-points, 784-point k-mesh for the density of states): 3.9 min on 16 vCPUs (AMD EPYC).", "Together these used 3.5 vCPU-hours."]}}